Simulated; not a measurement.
{"formula": "Ca3Rh2Zn9", "space_group": "Immm", "property": "orbital make-up of the electronic states", "method": {"name": "r²SCAN, with Löwdin's projections of the states", "program": "our DFT code", "known_error": "In our tests on 61 crystals, our DFT code and VASP agreed within 0.05 eV on a centre and 1 point on a share nine times in ten, but another choice of orbitals often changes a share by 10 to 60% of itself, and typically moves a centre by 0.1 eV, or by 0.3 for an early metal's d and 0.7 for a metal's p."}, "notes": ["Our DFT code projects the states on free atoms' orbitals, made orthogonal by Löwdin's method, and our own script averages over energy, so counts and shares are approximate.", "A shell's centre is the mean energy of the middle 80% of its filled states, over all its element's atoms, and its marks are the means around their 10% and 90% points. Its count includes its share of the bonds, so a formally empty shell has one too.", "In our tests against measurement (in arXiv:1505.05245 and arXiv:2007.11150), r²SCAN put the d states of Zn and Cd 1.6 to 3.2 eV too high.", "Energies are from the Fermi level, and states are counted down to −12 eV, or −17 for Zn 3d. A shell may have gaps between its marks, so its centre is a mean and needn't be a level. Weight in a distant band can pull a mark far out, and the centre too.", "Densities of states are of both spins, and are converged to about 5%, except beside narrow peaks and in dips. Those at the Fermi level are averaged over about 0.1 eV, so beside a steep edge they take in its tail.", "The empty d shell of Ca is projected on for the shares, and not for the counts.", "The d shell of Ca is wide enough to take in part of the neighbours' states, so its weight at the Fermi level can be too high."], "caution": "Some of these results are doubtful; see the notes after them.", "values": {"filled_shells": {"Rh 4d": {"electrons_per_atom": 8.9, "centre_eV": -2.17, "lower_mark_eV": -4.1, "upper_mark_eV": -1.0}, "Zn 3d": {"electrons_per_atom": 10.0, "centre_eV": -7.41, "lower_mark_eV": -7.9, "upper_mark_eV": -6.9}}, "states_at_the_fermi_level_per_eV_per_atom": 0.44, "mean_states_per_eV_per_atom_in_ranges_from_the_fermi_level": {"−1.5 to 0 eV": 0.48, "−0.3 to 0 eV": 0.51, "0 to 0.3 eV": 0.41, "0 to 1.5 eV": 0.44}, "shares_at_the_fermi_level_percent": {"Ca 3d": 24, "Rh 4d": 18, "Zn 3d": 1, "the rest": 57}, "states_at_the_fermi_level_per_eV_per_atom_of_its_element": {"Ca 3d": 0.49, "Rh 4d": 0.55, "Zn 3d": 0.008}}, "structure": {"cell": {"a": 4.253, "b": 9.144, "c": 12.797}, "sites": [["Ca", "2a", 0, 0, 0], ["Ca", "4i", 0, 0, 0.3049], ["Rh", "4h", 0, 0.1827, 0.5], ["Zn", "2d", 0.5, 0, 0.5], ["Zn", "8l", 0, 0.2794, 0.1198], ["Zn", "8l", 0, 0.3552, 0.3381]], "relaxed_in": "r²SCAN", "starting_structure": "a calculated one from the Alexandria database"}, "ground_state": {"method": "r²SCAN", "program": "our DFT code", "energy_above_hull_meV_per_atom": 25, "magnetic_order": "none"}, "notes_on_the_results": {"notes": ["Within 1.5 eV of the Fermi level the density of states, per eV and atom and averaged over about 0.1 eV, is highest (1.05) at the lower end of that range. Within 1.5 eV of the Fermi level it is lowest (0.36) at −0.60 eV.", "The rest of the states lies in shells that aren't named, such as most elements' outer s, or in no orbital, as between the atoms. At the Fermi level it is so large that the named shells are a poor description. Most metals' empty p shells aren't projected on, so their neighbours' counts and shares take in part of that weight."]}, "run_times": {"this_property": ["Our DFT code, r²SCAN single point with density of states, 2 runs (14 atoms, 9×9×9 k-mesh, 17×17×17 k-mesh for the density of states): 1.9 to 2.0 min each on 16 vCPUs (AMD EPYC).", "Of these, the runs added for the analysis of the shells (methods run: r²SCAN) used 32 vCPU-minutes.", "Of these, the runs added for the analysis of the Fermi level (methods run: r²SCAN) used 31 vCPU-minutes.", "A calculation may also rest on runs that weren't added for it."]}}